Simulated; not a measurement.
{"formula": "XeF2", "space_group": "I4/mmm", "property": "band gap", "method": {"name": "HSE06, without phonons or spin–orbit coupling, but for the values that name the coupling", "program": "dft", "known_error": "In our tests on crystals of molecules or rare-gas atoms, HSE06's gap was 2 to 4.6 eV narrower than our G₀W₀'s and 3.8 narrower than one measured band gap, though 0.3 above one edge of absorption."}, "notes": ["HSE06's band edges were sought on its k-mesh, at points where the ground state's bands lie at or near their edges, and where its own levels pointed to a narrower gap. So a place that symmetry doesn't fix is usually taken from those bands, and is only rough.", "The change that spin–orbit coupling makes to the gap is from HSE06 made self-consistent with it.", "Coordinates of k are in the reciprocal axes of the conventional cell."], "values": {"band_gap_eV": 4.28, "gap_type": "indirect", "valence_top_at": "zone-boundary point k = (0, 0, 1)", "conduction_bottom_at": "near k = (0, 0, 0.75)", "least_direct_gap_eV": 4.32, "least_direct_gap_at": "zone-boundary point k = (0, 0, 1)", "band_gap_with_spin_orbit_eV": 3.95, "least_direct_gap_with_spin_orbit_eV": 4.0}, "structure": {"cell": {"a": 4.147, "c": 7.029}, "sites": [["Xe", "2a", 0, 0, 0], ["F", "4e", 0, 0, 0.2865]], "relaxed_in": "r²SCAN+rVV10", "starting_structure": "a measured one from the Crystallography Open Database"}, "ground_state": {"method": "r²SCAN+rVV10", "program": "dft", "energy_above_hull_meV_per_atom": 0, "band_gap_eV": 3.06, "band_gap_with_spin_orbit_eV": 2.77, "magnetic_order": "none"}, "notes_on_the_results": {"notes": ["At their nearest, the two edges' k-points lie 0.22 Å⁻¹ apart.", "The remaining notes are on the crystal's structure and ground state.", "Its volume ends 7% smaller than in the measured structure from which it began. The calculation leaves out thermal and zero-point expansion.", "An estimate puts this formula's other structure higher. It rests on a stored DFT result in the DFT code's r²SCAN, shifted by a fit to the scale of the DFT code's r²SCAN+rVV10. Only the shift depends on a structure that a learned potential relaxed."]}, "run_times": {"this_property": ["HSE06 single point with band energies, 2 runs (3 atoms, 75 k-points): 6 s (bands at 3 k-points) and 8 s (bands at 4 k-points) on 16 vCPUs (AMD EPYC).", "HSE06+SOC single point with band energies (3 atoms, 75 k-points, bands at 3 k-points): 14 s on 16 vCPUs (AMD EPYC).", "Together these used 7.5 vCPU-minutes."]}}